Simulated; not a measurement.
{"formula": "PbF2", "space_group": "Fm-3m", "property": "relaxed structure and ground state", "method": {"name": "LAK", "program": "VASP 6.6.1", "in_general": "The crystal is relaxed with density functional theory in VASP, a plane-wave PAW code, using LAK, a meta-GGA functional, with spin. DFT starts from a learned potential's guess (PET-MAD or PET-OMat) where that lies near the starting structure, and from the starting structure too where the guess goes far. A few collinear magnetic orders are tried wherever a moment survives, and the relaxation keeps the starting symmetry unless such an order lowers it. All this is at 0 K, for perfectly ordered crystals, without zero-point energy, spin–orbit coupling, a Hubbard U or long-range dispersion forces. VASP gives the energies, forces and stresses, and our own optimiser moves the atoms and the cell, with the stress corrected for the finite cutoff.", "caveats": ["Spin–orbit coupling, which is left out, may narrow this gap. In our tests on 186 insulators with lead, pooled over methods from PBE and r²SCAN to hybrids and G₀W₀, it took 0.3 eV off the gap in the median, and up to 1.4."]}, "structure": {"cell": {"a": 5.983}, "sites": [["Pb", "4a", 0, 0, 0], ["F", "8c", 0.25, 0.25, 0.25]], "relaxed_in": "LAK", "starting_structure": "a measured one from the Crystallography Open Database", "before_relaxation": {"space_group": "Fm-3m", "cell": {"a": 5.94}, "sites": [["Pb", "4a", 0, 0, 0], ["F", "8c", 0.25, 0.25, 0.25]]}}, "values": {"volume_Å3_per_atom": 17.85, "density_g_per_cm3": 7.6, "formation_energy_eV_per_atom": -2.762, "band_gap_eV": 5.02, "least_direct_gap_eV": 5.17, "magnetic_order": "none"}, "measured": ["Measured at an unlisted temperature: a = 5.940 Å (Achary and Tyagi, Powder Diffraction, 2005; COD 9014557). The relaxed volume is 2.2% larger."], "notes_on_the_results": {"notes": ["Relaxed PbF₂: space group Fm-3m, 3 atoms in the primitive cell, 17.85 Å³ per atom, 7.60 g/cm³", "Neighbours: Pb has 8 F at 2.59 Å [PbF₈ cube]. F has 4 Pb at 2.59 Å.", "Formation energy: −2.762 eV per atom, from fcc Pb (space group Fm-3m) and F₂ molecules.", "Magnetism: no moments survive from a start with parallel spins.", "Band gap (LAK): 5.02 eV, indirect, from W to a point near k = (0.86, 0, 0). The least direct gap is 5.17 eV, at X. Spin–orbit coupling, which is left out, may narrow this gap. In our tests on 186 insulators with lead, pooled over methods from PBE and r²SCAN to hybrids and G₀W₀, it took 0.3 eV off the gap in the median, and up to 1.4. Here k is in the reciprocal axes of the conventional cell."]}, "run_times": {"this_calculation": ["VASP, LAK single point (3 atoms, 5×5×5 k-mesh, spin-polarised, light settings): 21 s on 4 vCPUs (Intel Xeon).", "The learned potential PET-OMat, finite-difference Hessian to precondition DFT's relaxation, 2 runs (3 atoms): 7 to 9 s each on 4 vCPUs (AMD EPYC).", "VASP, LAK relaxation, 2 runs (3 atoms, 3 steps): 60 s (5×5×5 k-mesh) and 88 s (7×7×7 k-mesh) on 4 vCPUs (Intel Xeon).", "VASP, LAK single point with band energies (3 atoms, 6×6×6 k-mesh, bands at 56 k-points): 70 s on 4 vCPUs (Intel Xeon).", "Together these used 17 vCPU-minutes."]}}